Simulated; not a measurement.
{"title": "The residual resistivity of WC (WC type) with vacancies on sites of C, 5.9 for each 100 of all its sites, which is 12% of its C sites", "composition, at.%": {"W": 53.1, "C": 46.9}, "the perfect crystal": "WC (WC type), P-6m2 (187)", "series": ["The residual resistivity of WC (WC type) with vacancies on sites of C", "The residual resistivity of WC (WC type) with defects, about 6 for each 100 of all the crystal's sites", "The residual resistivity of carbides with vacancies on sites of C, about 6 for each 100 of all the crystal's sites"], "method": "The Kubo–Greenwood formula, summed by our own script on the levels and velocities of plane-wave PAW DFT in VASP 6.6.1, in r²SCAN, PBEsol and LDA, all on structures that PBEsol relaxed at 520 eV on 2×2×2 k-points. Each method has one self-consistent run on each cell, on 8 other inequivalent k-points, at 400 eV, with a Gaussian smearing of 0.1 eV and the PBE PAW datasets C and W. The runs have no spin, and no moments were tried. A periodic cell conducts perfectly by itself, so each one's conductivity, as a mean over directions, was summed with an added scattering rate η of 0.1 to 0.5 eV (a Lorentzian's half width), and fitted to 1/(ρ + aη) + cη. The result is the cells' mean ρ, and the extrapolation is our own. The atoms are at rest, so it leaves out phonons, as well as grain boundaries, surfaces, spin–orbit coupling and localisation beyond the cell.", "structures found by": "Three supercells of different shapes each had 102 W and 102 C sites. In each, 12 random C atoms were taken out. Each cell was shaken and relaxed on the learned potential PET-MAD, and PBEsol then relaxed its atoms and its cell. The disorder is frozen in, and wasn't annealed. We didn't calculate whether the crystal would hold so much, or would hold it in this form, so a real film may instead have other defects, clusters or a second phase.", "our tests": "We compared about 680 of our results with about 3 defects for each 100 sites, in PBEsol, with the dilute limit by another method and program, which they needn't match exactly. In hosts with ample carriers, about 530 defects with no spin gave a median of 0.99 times that limit, with four fifths between 0.78 and 1.22 times, and all between 0.3 and 2.5. Another 70 weak scatterers, whose limit is under 5 µΩ·cm, gave 0.8 to 2.3 times, and 34 that were run with spin 0.2 to 1.9. In semimetals and other hosts with few carriers, 46 gave 0.1 to 3.3 times. That leaves out the cases that we call unresolved and ten whose guests lay in another place, and no larger amount was compared. The functionals share these errors, so their spread is no bound on them.", "lab check": "This method narrowly passed its lab check on crystals. r²SCAN (or PBEsol, for three with moments) was off by a factor of 1.32 on average, where our limit for passing is 1.35, against the measured residual resistivities of 21 crystals with 2 to 26% of vacancies or solutes. It gave 0.6 to 1.3 times the measured value, but 3.5 times for one nitride whose perfect crystal is unstable. It put in the right order all ten pairs that differ only in amount, and whose measured values differ by over 20%. None had interstitials or exchanged atoms, and none was of NiAl, TiN, Ru, Mo, Rh or Ir.", "doubts": ["Some of these results are doubtful; see the notes after them."], "results": {"r²SCAN": {"the residual resistivity, in µΩ·cm": 113, "the same from each cell alone, µΩ·cm": [101, 134, 105], "the same from η of 0.2 to 0.6 eV, µΩ·cm": 140, "the same for the perfect crystal, which should give zero, µΩ·cm": 1.4, "states at the Fermi level, per eV and atom": 0.28, "the perfect crystal's states there": 0.12}, "PBEsol": {"the residual resistivity, in µΩ·cm": 113, "the same from each cell alone, µΩ·cm": [97.8, 134, 107], "the same from η of 0.2 to 0.6 eV, µΩ·cm": 141, "the same for the perfect crystal, which should give zero, µΩ·cm": 1.1, "states at the Fermi level, per eV and atom": 0.31, "the perfect crystal's states there": 0.15}, "LDA": {"the residual resistivity, in µΩ·cm": 110, "the same from each cell alone, µΩ·cm": [96.9, 129, 104], "the same from η of 0.2 to 0.6 eV, µΩ·cm": 137, "the same for the perfect crystal, which should give zero, µΩ·cm": 0.9, "states at the Fermi level, per eV and atom": 0.31, "the perfect crystal's states there": 0.16}}, "the methods' range, as % of their mean": 3, "the resistivity over the number of defects for each 100 of all the sites, µΩ·cm": {"r²SCAN": 19, "PBEsol": 19, "LDA": 19}, "each element's rough share of the states at the Fermi level within the atoms' spheres, in r²SCAN, %": {"W": 95, "C": 5}, "the relaxed cells, in PBEsol": {"density, g/cm³": 15.8, "the perfect crystal's density, g/cm³": 15.8, "swelling over the perfect crystal with as many sites, % by volume (unsure by 0.5 points or more)": -0.9, "the largest principal strain of any cell against the perfect crystal, at equal volumes, % (unsure by up to 2 points)": 0.6, "rms move of the atoms from their sites, Å": 0.03, "shortest and typical distance from an atom of the first element to the nearest of the second, Å": {"C–C": [2.8, 2.83], "C–W": [2.13, 2.17], "W–W": [2.64, 2.82]}}, "the first cell": {"vectors, Å": [[8.645, 0.011, -8.5], [5.755, 9.984, 5.646], [7.191, -7.502, 8.495]], "atoms, Å": [["C", 15.84, -5.84, 1.4], ["C", 14.4, -3.33, -1.4], ["C", 10.06, -5.86, 7.06], ["C", 2.9, 1.69, 1.36], ["C", 11.56, 1.66, -4.3], ["C", 8.61, -3.32, 4.24], ["C", 8.63, -3.34, 7.07], ["C", 17.29, -3.32, 1.4], ["C", 7.18, -0.85, 1.42], ["C", 7.16, -0.82, 4.25], ["C", 7.18, -0.83, 7.08], ["C", 12.97, -5.84, 4.25], ["C", 5.78, 1.66, -1.43], ["C", 5.79, 1.68, 1.4], ["C", 5.75, 1.66, 4.24], ["C", 14.38, 1.68, -1.43], ["C", 4.37, 4.17, 1.41], ["C", 18.73, -0.87, 4.23], ["C", 11.5, -3.34, 1.42], ["C", 11.51, -3.33, 4.24], ["C", 11.51, -3.34, 7.06], ["C", 10.07, -0.84, 1.38], ["C", 10.06, -0.83, 4.23], ["C", 10.07, -0.83, 7.07], ["C", 10.08, -0.85, 9.9], ["C", 8.68, 1.63, -4.25], ["C", 8.69, 1.63, -1.43], ["C", 8.61, 1.68, 1.41], ["C", 8.65, 1.68, 4.25], ["C", 8.64, 1.7, 7.07], ["C", 17.28, 1.67, 1.4], ["C", 7.21, 4.15, -1.43], ["C", 7.2, 4.17, 4.25], ["C", 7.21, 4.2, 7.09], ["C", 12.99, -0.87, 9.89], ["C", 5.77, 6.65, 4.24], ["C", 14.39, -3.33, 1.41], ["C", 14.4, -3.34, 4.24], ["C", 12.91, -0.81, -1.47], ["C", 12.93, -0.82, 1.38], ["C", 12.94, -0.83, 4.23], ["C", 12.95, -0.84, 7.06], ["C", 11.51, 1.65, 1.37], ["C", 11.49, 1.68, 4.23], ["C", 11.48, 1.68, 7.06], ["C", 11.49, 1.65, 9.89], ["C", 20.18, 1.66, 4.22], ["C", 10.12, 4.15, -4.26], ["C", 10.1, 4.14, -1.43], ["C", 10.05, 4.17, 1.42], ["C", 10.05, 4.18, 9.89], ["C", 15.84, -0.85, 7.07], ["C", 8.62, 6.63, 1.41], ["C", 8.62, 6.68, 4.27], ["C", 8.63, 6.65, 7.11], ["C", 1.43, -0.85, 1.42], ["C", 15.82, -0.83, 1.4], ["C", 15.84, -0.84, 4.23], ["C", 14.39, 1.68, 1.4], ["C", 14.38, 1.66, 4.23], ["C", 14.38, 1.66, 7.06], ["C", 14.38, 1.66, 9.9], ["C", 12.99, 4.17, -1.43], ["C", 12.97, 4.17, 1.4], ["C", 12.93, 4.16, 4.22], ["C", 12.87, 4.19, 7.05], ["C", 12.91, 4.17, 9.87], ["C", 7.19, -5.86, 7.07], ["C", 11.56, 6.67, -1.43], ["C", 11.54, 6.67, 1.4], ["C", 11.49, 6.63, 4.25], ["C", 5.69, -3.3, 4.26], ["C", 10.09, 9.15, 1.4], ["C", 4.29, -0.84, -1.42], ["C", 4.34, -0.84, 1.41], ["C", 17.28, 1.65, 4.23], ["C", 17.28, 1.65, 7.06], ["C", 15.84, 4.19, 1.41], ["C", 15.82, 4.16, 4.24], ["C", 15.81, 4.15, 7.06], ["C", 10.07, -5.83, 4.24], ["C", 14.47, 6.68, 1.42], ["C", 8.63, -3.32, -1.39], ["C", 8.57, -3.34, 1.43], ["C", 12.98, 9.13, -1.43], ["C", 7.26, -0.82, -4.23], ["C", 7.24, -0.84, -1.41], ["C", 18.7, 4.15, 4.24], ["C", 12.95, -5.84, 1.42], ["C", 11.49, -3.34, -1.39], ["W", 14.41, 9.98, -2.84], ["W", 5.73, -5.0, 5.67], ["W", 4.21, -2.39, 2.95], ["W", 15.83, 2.48, 11.27], ["W", 2.86, -0.02, -0.01], ["W", 2.9, 0.06, 2.73], ["W", 8.6, -4.99, 2.82], ["W", 8.62, -5.01, 5.65], ["W", 8.63, -5.01, 8.47], ["W", 7.17, -2.51, 0.0], ["W", 7.14, -2.49, 2.87], ["W", 7.17, -2.5, 5.67], ["W", 11.54, 9.98, -0.02], ["W", 5.78, -0.01, -2.84], ["W", 5.76, -0.01, -0.01], ["W", 5.74, 0.01, 2.81], ["W", 5.74, 0.01, 5.68], ["W", 4.34, 2.51, -0.03], ["W", 4.34, 2.5, 2.79], ["W", 2.9, 4.99, 2.8], ["W", 11.5, -5.0, 0.01], ["W", 11.51, -5.0, 2.83], ["W", 11.52, -5.01, 5.65], ["W", 10.07, -2.48, -2.77], ["W", 10.05, -2.52, 0.04], ["W", 10.05, -2.5, 2.83], ["W", 10.06, -2.5, 5.65], ["W", 10.08, -2.51, 8.48], ["W", 8.67, 0.0, -5.68], ["W", 8.74, -0.04, -2.81], ["W", 8.62, 0.0, 0.03], ["W", 8.63, 0.0, 2.83], ["W", 8.63, 0.01, 5.66], ["W", 8.63, 0.0, 8.49], ["W", 7.23, 2.48, -2.85], ["W", 7.21, 2.49, -0.04], ["W", 7.2, 2.51, 2.85], ["W", 7.2, 2.52, 5.67], ["W", 12.96, -2.51, 8.45], ["W", 5.81, 5.01, 2.82], ["W", 5.77, 5.0, 5.65], ["W", 14.4, -5.0, 0.0], ["W", 14.4, -5.01, 2.83], ["W", 12.95, -2.53, -2.77], ["W", 12.93, -2.49, 0.0], ["W", 12.95, -2.5, 2.82], ["W", 12.96, -2.51, 5.64], ["W", 11.6, -0.21, -3.15], ["W", 11.48, 0.01, -0.07], ["W", 11.5, 0.01, 2.81], ["W", 11.51, 0.0, 5.65], ["W", 11.51, -0.01, 8.47], ["W", 11.53, -0.02, 11.3], ["W", 10.1, 2.51, -5.68], ["W", 10.13, 2.45, -2.86], ["W", 10.07, 2.5, 0.01], ["W", 10.07, 2.5, 2.8], ["W", 10.08, 2.54, 5.65], ["W", 10.06, 2.5, 8.51], ["W", 8.66, 4.98, -2.85], ["W", 8.65, 4.99, -0.03], ["W", 8.64, 5.01, 2.85], ["W", 8.65, 5.02, 5.69], ["W", 8.62, 5.02, 8.5], ["W", 7.2, 7.5, 2.81], ["W", 7.18, 7.45, 5.72], ["W", 15.83, -2.49, 0.0], ["W", 15.84, -2.5, 2.82], ["W", 14.37, 0.01, -0.02], ["W", 14.39, 0.0, 2.81], ["W", 14.39, -0.01, 5.64], ["W", 14.39, -0.01, 8.47], ["W", 12.96, 2.49, -2.84], ["W", 12.97, 2.51, -0.01], ["W", 12.94, 2.5, 2.81], ["W", 12.94, 2.49, 5.64], ["W", 12.93, 2.5, 8.47], ["W", 12.94, 2.49, 11.28], ["W", 11.54, 4.98, -2.82], ["W", 11.53, 4.99, -0.02], ["W", 11.52, 5.0, 2.79], ["W", 11.43, 4.91, 5.59], ["W", 11.47, 5.04, 8.48], ["W", 10.09, 7.49, -0.02], ["W", 10.07, 7.49, 2.82], ["W", 10.07, 7.48, 5.66], ["W", 17.28, -0.01, 2.82], ["W", 17.28, -0.01, 5.65], ["W", 15.84, 2.52, 0.0], ["W", 15.83, 2.5, 2.82], ["W", 15.83, 2.49, 5.65], ["W", 15.82, 2.48, 8.47], ["W", 14.42, 5.02, 0.0], ["W", 14.4, 5.0, 2.83], ["W", 14.36, 4.99, 5.65], ["W", 12.97, 7.49, -2.88], ["W", 13.01, 7.49, 0.01], ["W", 12.97, 7.49, 2.83], ["W", 18.71, 2.5, 2.82], ["W", 18.72, 2.48, 5.65], ["W", 17.26, 5.0, 2.85], ["W", 15.92, 7.56, 0.07]]}, "notes_on_the_results": {"doubts": ["In r²SCAN, PBEsol and LDA a higher range of η moves the value by over 20%."]}, "run_times": ["relaxations with the learned potential PET-MAD, and not DFT, 4 runs (192 to 204 atoms): 20 to 44 s each on 4 vCPUs (Intel Xeon).", "PBEsol relaxation, in VASP, 4 runs (192 to 204 atoms): 679 to 1,857 s each on 32 vCPUs (AMD EPYC).", "r²SCAN single point with optical matrix elements, in VASP, 6 runs (192 to 204 atoms): 1,174 to 2,651 s each on 32 vCPUs (AMD EPYC, Intel Xeon).", "PBEsol single point with optical matrix elements, in VASP, 6 runs (192 to 204 atoms): 853 to 1,366 s each on 32 vCPUs (AMD EPYC, Intel Xeon).", "LDA single point with optical matrix elements, in VASP, 6 runs (192 to 204 atoms): 912 to 1,513 s each on 32 vCPUs (AMD EPYC, Intel Xeon)."]}